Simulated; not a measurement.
{"formula": "Rh18Zn11B8", "space_group": "P4/mbm", "property": "relaxed structure and formation energy", "method": {"name": "r²SCAN", "program": "dft", "known_error": "On alloys and other crystals with few anions or none in our tests, it missed measured formation enthalpies by 0.05 eV per atom and volumes by 1.5% on average. Its competing phases and elements may have used any of our builds. Put on one zero, their energies agreed within 0.13 meV per atom in nine of ten, but about one magnetic run in fifty ended in another state."}, "notes": ["A learned potential took the relaxation's first steps, and DFT finished it. No distortion of lower symmetry was looked for, except any that an order of spins or orbitals brings, so the crystal may be unstable against one.", "The hull is built from a list of measured and predicted phases of these elements, in the same method. Most of those were relaxed by a learned potential and then loosely by DFT, which in a few left the potential's cell as it was.", "In our tests the cohesive energies of 22 transition metals missed by 0.4 eV per atom on average, and a compound carries its elements' errors in proportion.", "The states at the Fermi level are averaged over about 0.1 eV.", "A label such as Rh1 counts that element's sites, in the structure's order.", "The formation energy is relative to fcc Rh, hcp Zn and α-rhombohedral B.", "Our list of phases has no other structure of this formula, so none was compared."], "values": {"formation_energy_eV_per_atom": -0.474, "energy_above_hull_meV_per_atom": 6, "cohesive_energy_eV_per_atom": 4.9, "band_gap_eV": 0.0, "states_at_fermi_level_per_eV_per_atom": 0.26, "unenhanced_sommerfeld_coefficient_mJ_per_K2_per_mol_of_atoms": 0.61, "density_g_per_cm3": 9.87, "volume_Å3_per_atom": 12.09, "magnetic_order": "none", "dimensions_of_bonding": 3, "is_polar": false, "nearest_neighbours_Å": {"Rh–B": 2.1, "Zn–Zn": 2.53, "Rh–Zn": 2.57, "Zn–B": 2.58}, "neighbours": {"Rh1 and Rh4": "4 B at 2.17 to 2.23 Å, 4 Zn at 2.64 to 2.88 Å and 6 Rh at 2.72 to 2.87 Å", "Rh2 and Rh5": "2 B at 2.10 to 2.12 Å (85 to 86° apart), 6 Zn at 2.57 to 2.84 Å and 5 Rh at 2.72 to 2.86 Å", "Rh3": "2 B at 2.11 Å (85° apart), 6 Zn (2 at 2.57, 2 at 2.72 and 2 at 2.86 Å) and 6 Rh at 2.78 to 3.02 Å", "Zn1": "8 Rh at 2.57 Å and 2 Zn at 2.86 Å", "Zn2": "8 Rh (4 at 2.64 and 4 at 2.68 Å), 2 B at 2.65 Å and 3 Zn (2 at 2.86 and 1 at 2.98 Å)", "Zn3": "8 Rh at 2.57 Å and 4 Zn (2 at 2.86, 1 at 2.95 and 1 at 2.98 Å) [distorted cuboctahedron]", "Zn4": "4 Zn (1 at 2.53, 2 at 2.86 and 1 at 2.95 Å), 2 B at 2.58 Å and 8 Rh (4 at 2.62 and 4 at 2.77 Å)", "Zn5": "3 B (1 at 2.65, 1 at 2.77 and 1 at 2.89 Å), 10 Rh at 2.70 to 2.88 Å and 2 Zn at 2.86 Å", "B1": "6 Rh (2 at 2.10, 2 at 2.17 and 2 at 2.20 Å) and 2 Zn at 2.58 and 2.89 Å", "B2": "6 Rh (2 at 2.11, 2 at 2.12 and 2 at 2.23 Å) and 3 Zn (2 at 2.65 and 1 at 2.77 Å)"}, "lowest_mixture_of_other_formulas": [{"formula": "Rh2ZnB", "space_group": "Cmcm", "share_of_atoms": 0.54, "formation_energy_eV_per_atom": -0.48, "structure_is_from": "OQMD"}, {"formula": "Rh7Zn5B3", "space_group": "Pmma", "share_of_atoms": 0.405, "formation_energy_eV_per_atom": -0.483, "structure_is_from": "the Materials Project"}, {"formula": "RhZn", "space_group": "Pm-3m", "share_of_atoms": 0.054, "formation_energy_eV_per_atom": -0.436, "structure_is_from": "the Materials Project"}], "energy_above_that_mixture_meV_per_atom": 6}, "measured": ["Measured at an unlisted temperature: a = 17.712 Å and c = 2.864 Å (Eibenstein and Jung, Zeitschrift für anorganische und allgemeine Chemie, 1998; COD 6000628). The relaxed volume is 0.4% smaller. In the measured cell, the relaxed fractional coordinates put every atom within 0.11 Å of its measured place.", "Measured: volume 12.14 Å³/atom (diffraction)."], "structure": {"cell": {"a": 17.695, "c": 2.858}, "sites": [["Rh", "4g", 0.0802, 0.5802, 0], ["Rh", "8i", 0.0475, 0.3255, 0], ["Rh", "8i", 0.0658, 0.8989, 0], ["Rh", "8i", 0.0904, 0.7422, 0], ["Rh", "8i", 0.1593, 0.2115, 0], ["Zn", "2b", 0, 0, 0.5], ["Zn", "4h", 0.2127, 0.7127, 0.5], ["Zn", "4h", 0.3317, 0.8317, 0.5], ["Zn", "4h", 0.4494, 0.9494, 0.5], ["Zn", "8j", 0.032, 0.1876, 0.5], ["B", "8j", 0.0392, 0.6652, 0.5], ["B", "8j", 0.1234, 0.8329, 0.5]], "relaxed_in": "r²SCAN", "before_relaxation": {"source": "a measured one from the Crystallography Open Database", "space_group": "P4/mbm", "cell": {"a": 17.712, "c": 2.864}, "sites": [["Rh", "4g", 0.0826, 0.5826, 0], ["Rh", "8i", 0.0483, 0.325, 0], ["Rh", "8i", 0.0678, 0.901, 0], ["Rh", "8i", 0.0874, 0.7444, 0], ["Rh", "8i", 0.1613, 0.2117, 0], ["Zn", "2b", 0, 0, 0.5], ["Zn", "4h", 0.2085, 0.7085, 0.5], ["Zn", "4h", 0.3315, 0.8315, 0.5], ["Zn", "4h", 0.4497, 0.9497, 0.5], ["Zn", "8j", 0.0321, 0.1877, 0.5], ["B", "8j", 0.0392, 0.6652, 0.5], ["B", "8j", 0.1234, 0.8335, 0.5]]}}, "notes_on_the_results": {"notes": ["The relaxed crystal is itself among the listed phases, one from the Materials Project, and the Materials Project or the COD lists a sample in its space group.", "No lower state came from starting with parallel spins."]}, "run_times": {"relaxation_and_ground_state": ["The learned potential PET-MAD, first guess at the structure, which DFT may not use (74 atoms): 21 s on 4 vCPUs (AMD EPYC).", "r²SCAN single point, 5 runs (74 atoms): from 15 s (36 k-points, light settings) to 45 s (153 k-points) on 16 vCPUs (AMD EPYC), summing to 2.5 min.", "r²SCAN relaxation (74 atoms, 56 k-points, 4 steps): 41 s on 16 vCPUs (AMD EPYC).", "r²SCAN single point with band energies (74 atoms, 56 k-points, bands at 60 k-points): 59 s on 16 vCPUs (AMD EPYC).", "Together these used 69 vCPU-minutes."]}}